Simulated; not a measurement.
{"series": "A free film of polar orthorhombic (Pca2₁) Hf0.5Zr0.5O2 with (011) faces, 8 layers of cations thick, bare", "what_changes": "the strain", "about": "These values are gathered from the members' own records, and the series may have further members that aren't given here. A pair of members is compared in the methods that have both. The methods disagree on it if two put it in opposite orders, each by more than any stated margin, and it's otherwise too close to tell if one is within that margin. Signs are counted likewise. A percentage is null where the mean size is within the margin. Agreement between methods doesn't show that they're right.", "quantities": [{"quantity": "the film's energy over the compound's usual crystal, in meV per cation", "methods_and_checks": ["Single points, in VASP unless another code is named, on r²SCAN+rVV10 structures that the learned potential PET-MAD searched, at 0 K with static nuclei. One-shot HSE06 is HSE06's energy and levels on r²SCAN+rVV10's orbitals, without self-consistency. r²SCAN+rVV10's bare surface energies, as means over Wulff shapes, against 17 measured on oxides, nearly all by calorimetry on powders: 28% off on average (our mark is 25%), and 7 are too large in size; the changes between them are 79% off (mark 50%), and 37 of 49 go the right way. This missed our marks. The measurements disagree too: monoclinic ZrO2 has 3.45 J/m² by its heat of solution (Radha et al., 2009), and 1.93 by that of adsorbing water (Drazin and Castro, 2015). r²SCAN+rVV10's shifts of the outer atoms, against 18 from diffraction on TiO2, Al2O3, MgO and ZnO: 64% off on average (our mark is 40%), and 12 are too large in size; 16 of 18 have the right sign. This missed our marks. A search with twice the effort, from another seed, found a lower form, by over 0.02 J/m², in 0 of 40 bare films that keep their phase. The largest gain was 0.00 J/m², or 0% of their mean surface energy. The records give the forms so found, but a film with no such start may have missed as much."], "members": [{"member": "at -3% biaxial strain", "note": "A film that we count as having left this phase is 0.79 J/m² lower in r²SCAN+rVV10. Its faces have over 11 μC/cm² of uncancelled charge. Any faces with which it leaves its phase are passed over, so its faces needn't be those that it has at other thicknesses.", "r²SCAN+rVV10": 765.0, "r²SCAN": 716.0, "PBEsol": 668.3, "LDA": 706.4, "one-shot HSE06": 679.0, "HSE06": 677.7}, {"member": "at -1.5% biaxial strain", "note": "A film that we count as having left this phase is 0.46 J/m² lower in r²SCAN+rVV10. Its faces have over 11 μC/cm² of uncancelled charge. Any faces with which it leaves its phase are passed over, so its faces needn't be those that it has at other thicknesses.", "r²SCAN+rVV10": 653.4, "r²SCAN": 600.5, "PBEsol": 554.1, "LDA": 590.8, "one-shot HSE06": 565.9, "HSE06": 564.9}, {"member": "at its crystal's own lattice", "note": "A film that we count as having left this phase is 0.35 J/m² lower in r²SCAN+rVV10. Its faces have over 11 μC/cm² of uncancelled charge. Any faces with which it leaves its phase are passed over, so its faces needn't be those that it has at other thicknesses.", "r²SCAN+rVV10": 633.7, "r²SCAN": 574.4, "PBEsol": 538.3, "LDA": 592.5, "one-shot HSE06": 544.4, "HSE06": 543.5}, {"member": "at +1.5% biaxial strain", "note": "A film that we count as having left this phase is 0.42 J/m² lower in r²SCAN+rVV10. Its faces have over 11 μC/cm² of uncancelled charge. Any faces with which it leaves its phase are passed over, so its faces needn't be those that it has at other thicknesses.", "r²SCAN+rVV10": 693.6, "r²SCAN": 627.7, "PBEsol": 602.6, "LDA": 681.0, "one-shot HSE06": 602.7, "HSE06": 601.2}, {"member": "at +3% biaxial strain", "note": "It has left its phase, as it was cut.", "r²SCAN+rVV10": 624.3, "r²SCAN": 544.3, "PBEsol": 519.8, "LDA": 615.3, "one-shot HSE06": 517.4, "HSE06": 515.0}, {"member": "with its lattice free", "note": "It has left its phase, as it was cut.", "r²SCAN+rVV10": 432.6, "r²SCAN": 370.9, "PBEsol": 330.0, "LDA": 381.6, "one-shot HSE06": 334.2, "HSE06": 332.5}], "agreement": {"margin": 3.0, "all methods": {"on_each_member's_sign": {"agree": 6, "disagree": 0}, "on_each_pair's_order": {"agree": 12, "disagree": 2, "too_close_to_tell": 1}}, "r²SCAN against r²SCAN+rVV10": {"on_each_member's_sign": {"agree": 6, "disagree": 0}, "on_each_pair's_order": {"agree": 15, "disagree": 0}, "mean_difference": -61.5, "mean_absolute_difference_as_percent_of_the_mean_size": 9.7, "mean_absolute_difference_in_changes_between_members_as_percent_of_their_mean_size": 10.4}, "PBEsol against r²SCAN+rVV10": {"on_each_member's_sign": {"agree": 6, "disagree": 0}, "on_each_pair's_order": {"agree": 15, "disagree": 0}, "mean_difference": -98.3, "mean_absolute_difference_as_percent_of_the_mean_size": 15.5, "mean_absolute_difference_in_changes_between_members_as_percent_of_their_mean_size": 4.9}, "LDA against r²SCAN+rVV10": {"on_each_member's_sign": {"agree": 6, "disagree": 0}, "on_each_pair's_order": {"agree": 12, "disagree": 2, "too_close_to_tell": 1}, "mean_difference": -39.2, "mean_absolute_difference_as_percent_of_the_mean_size": 6.2, "mean_absolute_difference_in_changes_between_members_as_percent_of_their_mean_size": 22.0}, "one-shot HSE06 against r²SCAN+rVV10": {"on_each_member's_sign": {"agree": 6, "disagree": 0}, "on_each_pair's_order": {"agree": 15, "disagree": 0}, "mean_difference": -93.2, "mean_absolute_difference_as_percent_of_the_mean_size": 14.7, "mean_absolute_difference_in_changes_between_members_as_percent_of_their_mean_size": 7.3}, "HSE06 against r²SCAN+rVV10": {"on_each_member's_sign": {"agree": 6, "disagree": 0}, "on_each_pair's_order": {"agree": 15, "disagree": 0}, "mean_difference": -94.6, "mean_absolute_difference_as_percent_of_the_mean_size": 14.9, "mean_absolute_difference_in_changes_between_members_as_percent_of_their_mean_size": 7.8}}}, {"quantity": "the film's gap, in eV", "methods_and_checks": ["Single points, in VASP unless another code is named, on r²SCAN+rVV10 structures that the learned potential PET-MAD searched, at 0 K with static nuclei. One-shot HSE06 is HSE06's energy and levels on r²SCAN+rVV10's orbitals, without self-consistency. The crystals' ionisation energies in HSE06, one-shot or self-consistent, against 9 from photoemission on oxides and GaN: 7% off on average (our mark is 10%), and 3 are too large in size; the changes between them are 71% off (mark 50%), and 24 of 27 go the right way. This missed our marks. A search with twice the effort, from another seed, found a lower form, by over 0.02 J/m², in 0 of 40 bare films that keep their phase. The largest gain was 0.00 J/m², or 0% of their mean surface energy. The records give the forms so found, but a film with no such start may have missed as much. One-shot gaps are wider than self-consistent ones by 10% in TiO2, 32% in CeO2, and within 5% of them in our other compounds that had both."], "members": [{"member": "at -3% biaxial strain", "note": "A film that we count as having left this phase is 0.79 J/m² lower in r²SCAN+rVV10. Its faces have over 11 μC/cm² of uncancelled charge. Any faces with which it leaves its phase are passed over, so its faces needn't be those that it has at other thicknesses.", "r²SCAN+rVV10": 1.84, "one-shot HSE06": 3.05, "HSE06": 2.76}, {"member": "at -1.5% biaxial strain", "note": "A film that we count as having left this phase is 0.46 J/m² lower in r²SCAN+rVV10. Its faces have over 11 μC/cm² of uncancelled charge. Any faces with which it leaves its phase are passed over, so its faces needn't be those that it has at other thicknesses.", "r²SCAN+rVV10": 2.7, "one-shot HSE06": 3.8, "HSE06": 3.54}, {"member": "at its crystal's own lattice", "note": "A film that we count as having left this phase is 0.35 J/m² lower in r²SCAN+rVV10. Its faces have over 11 μC/cm² of uncancelled charge. Any faces with which it leaves its phase are passed over, so its faces needn't be those that it has at other thicknesses.", "r²SCAN+rVV10": 2.88, "one-shot HSE06": 3.98, "HSE06": 3.72}, {"member": "at +1.5% biaxial strain", "note": "A film that we count as having left this phase is 0.42 J/m² lower in r²SCAN+rVV10. Its faces have over 11 μC/cm² of uncancelled charge. Any faces with which it leaves its phase are passed over, so its faces needn't be those that it has at other thicknesses.", "r²SCAN+rVV10": 2.91, "one-shot HSE06": 4.07, "HSE06": 3.78}, {"member": "at +3% biaxial strain", "note": "It has left its phase, as it was cut.", "r²SCAN+rVV10": 4.32, "one-shot HSE06": 5.51, "HSE06": 5.39}, {"member": "with its lattice free", "note": "It has left its phase, as it was cut.", "r²SCAN+rVV10": 4.44, "one-shot HSE06": 5.63, "HSE06": 5.54}], "agreement": {"margin": 0.05, "all methods": {"on_each_member's_sign": {"agree": 6, "disagree": 0}, "on_each_pair's_order": {"agree": 14, "disagree": 0, "too_close_to_tell": 1}}, "one-shot HSE06 against r²SCAN+rVV10": {"on_each_member's_sign": {"agree": 6, "disagree": 0}, "on_each_pair's_order": {"agree": 14, "disagree": 0, "too_close_to_tell": 1}, "mean_difference": 1.16, "mean_absolute_difference_as_percent_of_the_mean_size": 36.4, "mean_absolute_difference_in_changes_between_members_as_percent_of_their_mean_size": 4.8}, "HSE06 against r²SCAN+rVV10": {"on_each_member's_sign": {"agree": 6, "disagree": 0}, "on_each_pair's_order": {"agree": 14, "disagree": 0, "too_close_to_tell": 1}, "mean_difference": 0.94, "mean_absolute_difference_as_percent_of_the_mean_size": 29.5, "mean_absolute_difference_in_changes_between_members_as_percent_of_their_mean_size": 11.4}}}, {"quantity": "the vacuum's level beside the polarisation's negative face, over that beside its positive one, in eV", "methods_and_checks": ["Single points, in VASP unless another code is named, on r²SCAN+rVV10 structures that the learned potential PET-MAD searched, at 0 K with static nuclei. One-shot HSE06 is HSE06's energy and levels on r²SCAN+rVV10's orbitals, without self-consistency. It hasn't been checked against measurements. A search with twice the effort, from another seed, found a lower form, by over 0.02 J/m², in 0 of 40 bare films that keep their phase. The largest gain was 0.00 J/m², or 0% of their mean surface energy. The records give the forms so found, but a film with no such start may have missed as much."], "members": [{"member": "at -3% biaxial strain", "note": "A film that we count as having left this phase is 0.79 J/m² lower in r²SCAN+rVV10. Its faces have over 11 μC/cm² of uncancelled charge. Any faces with which it leaves its phase are passed over, so its faces needn't be those that it has at other thicknesses.", "r²SCAN+rVV10": 1.44, "r²SCAN": 1.43, "PBEsol": 1.2, "LDA": 1.22}, {"member": "at -1.5% biaxial strain", "note": "A film that we count as having left this phase is 0.46 J/m² lower in r²SCAN+rVV10. Its faces have over 11 μC/cm² of uncancelled charge. Any faces with which it leaves its phase are passed over, so its faces needn't be those that it has at other thicknesses.", "r²SCAN+rVV10": 2.03, "r²SCAN": 2.04, "PBEsol": 1.86, "LDA": 1.85}, {"member": "at its crystal's own lattice", "note": "A film that we count as having left this phase is 0.35 J/m² lower in r²SCAN+rVV10. Its faces have over 11 μC/cm² of uncancelled charge. Any faces with which it leaves its phase are passed over, so its faces needn't be those that it has at other thicknesses.", "r²SCAN+rVV10": 1.74, "r²SCAN": 1.74, "PBEsol": 1.59, "LDA": 1.57}, {"member": "at +1.5% biaxial strain", "note": "A film that we count as having left this phase is 0.42 J/m² lower in r²SCAN+rVV10. Its faces have over 11 μC/cm² of uncancelled charge. Any faces with which it leaves its phase are passed over, so its faces needn't be those that it has at other thicknesses.", "r²SCAN+rVV10": 1.64, "r²SCAN": 1.64, "PBEsol": 1.48, "LDA": 1.48}, {"member": "at +3% biaxial strain", "note": "It has left its phase, as it was cut.", "r²SCAN+rVV10": 0.01, "r²SCAN": 0.01, "PBEsol": 0.0, "LDA": 0.0}, {"member": "with its lattice free", "note": "It has left its phase, as it was cut.", "r²SCAN+rVV10": 0.0, "r²SCAN": 0.0, "PBEsol": 0.0, "LDA": 0.0}], "agreement": {"margin": 0.05, "all methods": {"on_each_member's_sign": {"agree": 4, "disagree": 0, "too_close_to_tell": 2}, "on_each_pair's_order": {"agree": 14, "disagree": 0, "too_close_to_tell": 1}}, "r²SCAN against r²SCAN+rVV10": {"on_each_member's_sign": {"agree": 4, "disagree": 0, "too_close_to_tell": 2}, "on_each_pair's_order": {"agree": 14, "disagree": 0, "too_close_to_tell": 1}, "mean_difference": 0.0, "mean_absolute_difference_as_percent_of_the_mean_size": 0.3, "mean_absolute_difference_in_changes_between_members_as_percent_of_their_mean_size": 0.6}, "PBEsol against r²SCAN+rVV10": {"on_each_member's_sign": {"agree": 4, "disagree": 0, "too_close_to_tell": 2}, "on_each_pair's_order": {"agree": 14, "disagree": 0, "too_close_to_tell": 1}, "mean_difference": -0.122, "mean_absolute_difference_as_percent_of_the_mean_size": 10.6, "mean_absolute_difference_in_changes_between_members_as_percent_of_their_mean_size": 10.9}, "LDA against r²SCAN+rVV10": {"on_each_member's_sign": {"agree": 4, "disagree": 0, "too_close_to_tell": 2}, "on_each_pair's_order": {"agree": 14, "disagree": 0, "too_close_to_tell": 1}, "mean_difference": -0.123, "mean_absolute_difference_as_percent_of_the_mean_size": 10.8, "mean_absolute_difference_in_changes_between_members_as_percent_of_their_mean_size": 10.4}}}, {"quantity": "the polar shift in the film's middle, as a percentage of the crystal's", "methods_and_checks": ["Single points, in VASP unless another code is named, on r²SCAN+rVV10 structures that the learned potential PET-MAD searched, at 0 K with static nuclei. One-shot HSE06 is HSE06's energy and levels on r²SCAN+rVV10's orbitals, without self-consistency. It hasn't been checked against measurements. A search with twice the effort, from another seed, found a lower form, by over 0.02 J/m², in 0 of 40 bare films that keep their phase. The largest gain was 0.00 J/m², or 0% of their mean surface energy. The records give the forms so found, but a film with no such start may have missed as much."], "members": [{"member": "at -3% biaxial strain", "note": "A film that we count as having left this phase is 0.79 J/m² lower in r²SCAN+rVV10. Its faces have over 11 μC/cm² of uncancelled charge. Any faces with which it leaves its phase are passed over, so its faces needn't be those that it has at other thicknesses.", "r²SCAN+rVV10": 69.0}, {"member": "at -1.5% biaxial strain", "note": "A film that we count as having left this phase is 0.46 J/m² lower in r²SCAN+rVV10. Its faces have over 11 μC/cm² of uncancelled charge. Any faces with which it leaves its phase are passed over, so its faces needn't be those that it has at other thicknesses.", "r²SCAN+rVV10": 38.0}, {"member": "at its crystal's own lattice", "note": "A film that we count as having left this phase is 0.35 J/m² lower in r²SCAN+rVV10. Its faces have over 11 μC/cm² of uncancelled charge. Any faces with which it leaves its phase are passed over, so its faces needn't be those that it has at other thicknesses.", "r²SCAN+rVV10": 39.0}, {"member": "at +1.5% biaxial strain", "note": "A film that we count as having left this phase is 0.42 J/m² lower in r²SCAN+rVV10. Its faces have over 11 μC/cm² of uncancelled charge. Any faces with which it leaves its phase are passed over, so its faces needn't be those that it has at other thicknesses.", "r²SCAN+rVV10": 76.0}, {"member": "at +3% biaxial strain", "note": "It has left its phase, as it was cut."}, {"member": "with its lattice free", "note": "It has left its phase, as it was cut."}]}]}